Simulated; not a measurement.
{"formula": "WFeNi2", "space_group": "I-4m2", "property": "relaxed structure and formation energy", "method": {"name": "r²SCAN", "program": "dft", "known_error": "On magnetic metals in our tests, it missed measured formation enthalpies by 0.08 eV per atom and volumes by 2% on average. Its competing phases and elements may have used any of our builds. Put on one zero, their energies agreed within 0.13 meV per atom in nine of ten, but about one magnetic run in fifty ended in another state."}, "notes": ["A learned potential took the relaxation's first steps, and DFT finished it. No distortion of lower symmetry was looked for, except any that an order of spins or orbitals brings, so the crystal may be unstable against one.", "The values with spin–orbit coupling rest on a further run, with no atom moved and the spins started along c. All the others leave it out.", "The hull is built from a list of measured and predicted phases of these elements, in the same method. Most of those were relaxed by a learned potential and then loosely by DFT, which in a few left the potential's cell as it was.", "In our tests the cohesive energies of 22 transition metals missed by 0.4 eV per atom on average, and a compound carries its elements' errors in proportion.", "The states at the Fermi level are averaged over about 0.1 eV.", "A label such as Ni1 counts that element's sites, in the structure's order.", "The formation energy is relative to bcc W, ferromagnetic bcc Fe and ferromagnetic fcc Ni.", "Our list of phases has no other structure of this formula, so none was compared.", "r²SCAN puts the magnetic metals Cr, Fe and Co too low in energy beside many of their compounds, so one that has been made can seem unstable, most of all where that element is among its competing phases. In our tests, the formation energies of CoSb, Co₂P, Zr₂Co, HfCo₂, FeGe, FeSi and Cr₃Si lay about 0.1 to 0.2 eV per atom above measured ones, but those of Pt's alloys with Cr or Fe (CrPt₃, FePt, FePt₃ and Fe₃Pt) lay about as far below.", "r²SCAN can give a metal moments that are too large, or that the real one lacks, and can choose the wrong order."], "structure": {"cell": {"a": 3.643, "c": 7.146}, "sites": [["W", "2a", 0, 0, 0], ["Fe", "2c", 0, 0.5, 0.25], ["Ni", "2b", 0, 0, 0.5], ["Ni", "2d", 0, 0.5, 0.75]], "relaxed_in": "r²SCAN", "before_relaxation": {"source": "a calculated one from the Alexandria database", "space_group": "I-4m2", "cell": {"a": 3.662, "c": 7.173}, "sites": [["W", "2a", 0, 0, 0], ["Fe", "2c", 0, 0.5, 0.25], ["Ni", "2b", 0, 0, 0.5], ["Ni", "2d", 0, 0.5, 0.75]]}}, "values": {"formation_energy_eV_per_atom": 0.097, "energy_above_hull_meV_per_atom": 188, "cohesive_energy_eV_per_atom": 5.39, "band_gap_eV": 0.0, "states_at_fermi_level_per_eV_per_atom": 0.88, "unenhanced_sommerfeld_coefficient_mJ_per_K2_per_mol_of_atoms": 2.07, "density_g_per_cm3": 12.51, "volume_Å3_per_atom": 11.85, "magnetic_order": "ferromagnetic", "kind_of_order_is_decided_in_this_method": true, "net_moment_μB_per_formula_unit": 1.13, "formation_energy_with_spin_orbit_eV_per_atom": 0.102, "band_gap_with_spin_orbit_eV": 0.0, "states_at_fermi_level_with_spin_orbit_per_eV_per_atom": 0.87, "dimensions_of_bonding": 3, "is_polar": false, "nearest_neighbours_Å": {"Fe–Ni": 2.55, "W–Fe": 2.55, "W–Ni": 2.55}, "neighbours": {"W": "4 Fe at 2.55 Å and 8 Ni (4 at 2.55 and 4 at 2.58 Å) [cuboctahedron]", "Fe": "4 W at 2.55 Å and 8 Ni (4 at 2.55 and 4 at 2.58 Å) [cuboctahedron]", "Ni1": "4 Fe at 2.55 Å, 4 Ni at 2.55 Å and 4 W at 2.58 Å [cuboctahedron]", "Ni2": "4 W at 2.55 Å, 4 Ni at 2.55 Å and 4 Fe at 2.58 Å [cuboctahedron]"}, "shortest_distances_of_other_pairs_Å": {"W–W": 3.64, "Fe–Fe": 3.64}, "lowest_mixture_of_other_formulas": [{"formula": "FeNi3", "space_group": "Pm-3m", "share_of_atoms": 0.5, "formation_energy_eV_per_atom": -0.13, "structure_is_from": "the Materials Project"}, {"formula": "FeNi", "space_group": "P4/mmm", "share_of_atoms": 0.25, "formation_energy_eV_per_atom": -0.105, "structure_is_from": "the Materials Project"}, {"formula": "W", "share_of_atoms": 0.25}], "energy_above_that_mixture_meV_per_atom": 188}, "run_times": {"relaxation_and_ground_state": ["The learned potential PET-OMat, first guess at the structure, which DFT may not use (4 atoms): 12 s on 4 vCPUs (AMD EPYC).", "r²SCAN single point, 3 runs (4 atoms, spin-polarised): from 14 s (200 k-points) to 39 s (600 k-points, light settings) on 4 vCPUs (Intel Xeon), summing to 80 s.", "r²SCAN relaxation (4 atoms, 800 k-points, spin-polarised, 5 steps): 21 s on 4 vCPUs (Intel Xeon).", "r²SCAN relaxation, 5 runs (spin-polarised): from 20 s (8 atoms, 400 k-points, 5 steps) to 33 s (4 atoms, 4,800 k-points, 5 steps) on 16 vCPUs (Intel Xeon), summing to 2.1 min.", "r²SCAN single point, 13 runs: from 8 s (4 atoms, 800 k-points, light settings) to 58 s (8 atoms, 300 k-points, spin-polarised, light settings) on 4 vCPUs (Intel Xeon), summing to 5.8 min.", "r²SCAN single point, 5 runs (spin-polarised): from 18 s (8 atoms, 500 k-points, light settings) to 73 s (16 atoms, 1,200 k-points) on 16 vCPUs (Intel Xeon), summing to 2.8 min.", "r²SCAN single point with band energies (4 atoms, 4,800 k-points, bands at 392 k-points, spin-polarised): 10 s on 16 vCPUs (AMD EPYC).", "r²SCAN single point with density of states (4 atoms, 3,456 k-points, spin-polarised): 16 s on 16 vCPUs (Intel Xeon).", "r²SCAN+SOC single point with density of states (4 atoms, 3,456 k-points): 41 s on 16 vCPUs (Intel Xeon).", "Together these used 2.1 vCPU-hours."]}}